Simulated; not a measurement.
{"property": "core-level binding energies and their shifts (XPS)", "surface": "bare Cu(111)", "species": "triazole (1,2,4-triazole), adsorbed whole. 1 of its N is bonded to 1 Cu of the surface.", "structure_from": "r²SCAN+rVV10 in our DFT code relaxed it, after a search with a learned potential. It's the lowest structure found in which the adsorbate stays whole, and its reactions, which may lead lower, weren't searched for. In that functional it lies at -0.95 eV from the clean slab and the free adsorbate.", "series": ["Core levels after adsorption of aromatic rings on bare Cu(111), changing the ring", "Core levels after adsorption of triazole on the close-packed faces of bare metals, changing the metal", "Core levels after adsorption of triazole on the metals, nitrides and oxides that meet in selective deposition, changing the surface"], "slab": "The slab was cut from the bulk crystal, with 4 atomic layers. The lowest 2 are held at the bulk's places. Here its cell has 64 Cu, 2 C, 3 N and 3 H in all, on 0.88 nm², which makes 1.14 of the added species per nm².", "definition": "A binding energy is the energy that takes one electron out of that atom's core shell, with the other electrons relaxed and the nuclei held, as in the main line of an X-ray photoelectron spectrum (XPS). It counts from the Fermi level. For a shift from a gas, the clean face's work function is added. A shift is this line less the other, so that a positive one is a higher binding energy. Its initial-state part is the change in the depth of the shell's Kohn–Sham level without a hole, and its final-state part is the rest, which is negative where the hole is better screened. Satellites, multiplets and vibrations are left out.", "method": "Plane-wave PAW DFT in VASP 6.6.1, in r²SCAN, RPBE and PBEsol, all on that one structure, with a cutoff of 450 eV, real-space projectors, Gaussian smearing of 0.15 eV, a shifted 4×4 mesh, and the Coulomb kernel cut off across the vacuum. The PAW files are Cu, C, N_GW and H. Each energy is the difference of two self-consistent total energies, with and without the hole (ΔSCF). The hole is spherical and has no spin, and the rest of the core is frozen. The runs have no spin. The electron goes to the Fermi level. Our own classical correction, for a charge and its mirror image with the calculated dipole, takes out the repulsion of the hole's periodic images. Charges are Bader's, from critic2, and count the hole's own. They're only a rough guide to a shift, since a hole makes its atom's basin swell, and the border between two atoms of one element moves easily. So a species' gain of Bader electrons overstates what the hole draws from the slab, most of all where its atom is bonded to the surface. A bond here is a distance within about 0.4 Å of the sum of two covalent radii.", "scale": "The calculation gives only differences, so each functional is made to match one measured line of each element, which no shift depends on: N 1s at 405.52 eV in NH3 gas (as given by Jana and Herbert, 2023); C 1s at 290.84 eV in CH4 gas (as given by Wang and Chong, 2025); Cu 2p3/2 at 932.7 eV from the Fermi level in copper (as given by the X-Ray Data Booklet).", "known_errors": "Our lab check was on faces of metals, clean and with atoms or small molecules. r²SCAN missed 19 measured shifts of the substrate's own top atoms by 0.07 eV on average, or 20% of their mean size (RPBE by 0.06 eV and PBEsol by 0.06 eV), and by 0.1 at most, and had the right sign in 15 of the 15 of 0.2 eV or more. It missed 34 binding energies by 0.20 eV on average, or 0.05% (RPBE by 0.26 eV and PBEsol by 0.27 eV), and by 0.7 at most. In a change of those from one species or surface to another it missed by 0.29 eV, or 23% of the changes' mean size. That met our own marks. It had no case like this one, with such a species on this sort of substrate, so these values' errors may be larger. On the molecules by which we chose the PAW files, r²SCAN's shifts differed on average from those of all-electron PySCF, whose whole core relaxes, by 0.04 eV for N (1%; 8 molecules; 0.02 eV in the final-state part alone), 0.05 eV for C (1%; 10 molecules; 0.03 eV in the final-state part alone) and 0.09 eV for Cu (16%; 3 molecules; 0.10 eV in the final-state part alone). In tests on Al, Cu or Ru, a line moved by 0.02 eV on average and 0.07 at most with the holes twice as far apart, at the same coverage (6 holes, in PBEsol); by 0.01 eV on average and 0.02 at most with a finer k-mesh (6 holes, in PBEsol); by 0.04 eV on average and 0.14 at most with a cutoff of 600 eV and exact projectors (6 holes, in r²SCAN). At the top of a tall species the holes' distance moved one by 0.11 eV. No thicker slab of a metal was tested. No shift of a surface species from a free molecule was checked against measurements, and such a one also has the error of the face's vacuum level. The lines are for this coverage, and include the field of the species in the other cells. In three PBEsol tests outside metals, a quarter of the coverage moved a line by 0.14 to 0.37 eV, or 14 to 27% of the species' change to the vacuum level. A line also depends on its structure: bonds 0.02 Å shorter moved one molecule's Hf 4f by 0.22 eV.", "substrate": {"about": "Its own lines are of a hole in a supercell of 64 atoms of the bulk crystal, at the slab's calculated lattice. The scales' crystals have lattices of their own, so even a pure metal's line can differ a little from the one that sets its scale.", "binding_energy_eV": {"Cu 2p3/2": {"r²SCAN": 932.8, "RPBE": 932.81, "PBEsol": 932.81}}, "clean_face's_work_function_eV": {"r²SCAN": 4.85, "RPBE": 4.61, "PBEsol": 4.92}, "work_function_with_the_species_in_r²SCAN_eV": 4.22}, "lines": [{"line": "N 1s", "atom": "N1", "which_is": "N in triazole, bonded to C and N, and to Cu of the surface", "atoms_like_it_with_itself": 1, "bond_lengths_ang": {"C": [1.33], "N": [1.35], "surface Cu": [2.01]}, "height_over_the_clean_face's_outermost_heavy_atom_ang": 2.2, "binding_energy_eV": {"r²SCAN": 400.28, "RPBE": 400.2, "PBEsol": 400.33}, "shifts": [{"from": "free triazole's N bonded to C and N", "eV": {"r²SCAN": -0.66, "RPBE": -0.89, "PBEsol": -0.66}, "initial-state_part_in_r²SCAN_eV": 2.15, "final-state_part_in_r²SCAN_eV": -2.81}], "in_r²SCAN": {"bader_charge_without_and_with_the_hole_e": [-0.77, -0.82], "species'_gain_of_bader_electrons_with_the_hole": 0.68, "correction_for_the_hole's_images_already_included_eV": -0.02}}, {"line": "C 1s", "atom": "C2", "which_is": "C in triazole, bonded to H and 2 N", "atoms_like_it_with_itself": 1, "bond_lengths_ang": {"H": [1.08], "N": [1.33, 1.35]}, "height_over_the_clean_face's_outermost_heavy_atom_ang": 3.1, "binding_energy_eV": {"r²SCAN": 286.11, "RPBE": 286.0, "PBEsol": 286.05}, "shifts": [{"from": "free triazole's C bonded to H and 2 N (the one at 292.12 eV in r²SCAN, 1.32 and 1.36 Å from its heavy neighbours)", "eV": {"r²SCAN": -1.16, "RPBE": -1.37, "PBEsol": -1.19}, "initial-state_part_in_r²SCAN_eV": 1.57, "final-state_part_in_r²SCAN_eV": -2.73}], "in_r²SCAN": {"bader_charge_without_and_with_the_hole_e": [1.06, -0.26], "species'_gain_of_bader_electrons_with_the_hole": 0.7, "correction_for_the_hole's_images_already_included_eV": -0.04}}, {"line": "C 1s", "atom": "C3", "which_is": "C in triazole, bonded to H and 2 N", "atoms_like_it_with_itself": 1, "bond_lengths_ang": {"H": [1.08], "N": [1.32, 1.34]}, "height_over_the_clean_face's_outermost_heavy_atom_ang": 4.2, "doubt": "The hole draws much of an electron from the slab, although it lies over 4 Å above the surface. That state may be weak in a spectrum, whose main line would then lie higher.", "binding_energy_eV": {"r²SCAN": 286.56, "RPBE": 286.43, "PBEsol": 286.49}, "shifts": [{"from": "free triazole's C bonded to H and 2 N (the one at 292.76 eV in r²SCAN, 1.32 and 1.34 Å from its heavy neighbours)", "eV": {"r²SCAN": -1.35, "RPBE": -1.55, "PBEsol": -1.36}, "initial-state_part_in_r²SCAN_eV": 1.35, "final-state_part_in_r²SCAN_eV": -2.7}], "in_r²SCAN": {"bader_charge_without_and_with_the_hole_e": [1.12, -0.25], "species'_gain_of_bader_electrons_with_the_hole": 0.78, "correction_for_the_hole's_images_already_included_eV": -0.04}}, {"line": "N 1s", "atom": "N4", "which_is": "N in triazole, bonded to H, C and N", "atoms_like_it_with_itself": 1, "bond_lengths_ang": {"H": [1.02], "C": [1.34], "N": [1.35]}, "height_over_the_clean_face's_outermost_heavy_atom_ang": 2.9, "binding_energy_eV": {"r²SCAN": 401.41, "RPBE": 401.3, "PBEsol": 401.34}, "shifts": [{"from": "free triazole's N bonded to H, C and N", "eV": {"r²SCAN": -1.38, "RPBE": -1.61, "PBEsol": -1.44}, "initial-state_part_in_r²SCAN_eV": 1.28, "final-state_part_in_r²SCAN_eV": -2.66}], "in_r²SCAN": {"bader_charge_without_and_with_the_hole_e": [-0.89, -0.98], "species'_gain_of_bader_electrons_with_the_hole": 0.69, "correction_for_the_hole's_images_already_included_eV": -0.03}}, {"line": "N 1s", "atom": "N5", "which_is": "N in triazole, bonded to 2 C", "atoms_like_it_with_itself": 1, "bond_lengths_ang": {"C": [1.32, 1.35]}, "height_over_the_clean_face's_outermost_heavy_atom_ang": 4.4, "doubt": "The hole draws much of an electron from the slab, although it lies over 4 Å above the surface. That state may be weak in a spectrum, whose main line would then lie higher.", "binding_energy_eV": {"r²SCAN": 399.32, "RPBE": 399.25, "PBEsol": 399.29}, "shifts": [{"from": "free triazole's N bonded to 2 C", "eV": {"r²SCAN": -0.83, "RPBE": -1.05, "PBEsol": -0.9}, "initial-state_part_in_r²SCAN_eV": 1.34, "final-state_part_in_r²SCAN_eV": -2.17}], "in_r²SCAN": {"bader_charge_without_and_with_the_hole_e": [-1.24, -1.16], "species'_gain_of_bader_electrons_with_the_hole": 0.64, "correction_for_the_hole's_images_already_included_eV": -0.09}}, {"line": "Cu 2p3/2", "atom": "Cu6", "which_is": "surface Cu bonded to 9 Cu, and to N of the species", "atoms_like_it_with_itself": 1, "bond_lengths_ang": {"Cu": "2.55 to 2.59", "species N": [2.01]}, "height_over_the_clean_face's_outermost_heavy_atom_ang": 0.1, "binding_energy_eV": {"r²SCAN": 932.59, "RPBE": 932.61, "PBEsol": 932.62}, "shifts": [{"from": "the substrate's own line", "eV": {"r²SCAN": -0.21, "RPBE": -0.2, "PBEsol": -0.19}, "initial-state_part_in_r²SCAN_eV": -0.08, "final-state_part_in_r²SCAN_eV": -0.13}], "in_r²SCAN": {"bader_charge_without_and_with_the_hole_e": [0.18, 0.68], "correction_for_the_hole's_images_already_included_eV": 0.0}}], "agreement_of_the_functionals": {"shifts_whose_sign_they_agree_on": 6, "shifts_whose_sign_they_disagree_on": 0, "their_mean_span": "0.18 eV, or 20% of the shifts' mean size"}, "clean_face's_top_atoms'_binding_energies_in_r²SCAN_eV": ["Cu bonded to 9 Cu, 0.0 Å deep: 932.48", "Cu bonded to 12 Cu, 2.0 Å deep: 932.77"], "structure": {"about": "In Å, with z along the outward normal. The atoms with lines are numbered, and the rest of the species and the slab's nearest atoms follow.", "cell_ang": [[10.07, 0.0, 0.0], [-5.035, 8.721, 0.0], [0.0, 0.0, 22.0]], "atoms": ["N1 0.00 0.00 0.00", "C2 0.00 -0.93 0.95", "C3 -0.07 0.87 2.01", "N4 -0.05 1.15 0.71", "N5 -0.04 -0.44 2.20", "Cu6 0.02 -0.05 -2.01", "H 0.04 -1.98 0.70", "H -0.11 1.62 2.78", "H -0.07 2.04 0.20", "Cu 1.30 -2.25 -2.19", "Cu 2.56 -0.05 -2.18", "Cu -1.25 -2.24 -2.19", "Cu -2.52 -0.05 -2.18", "Cu -1.25 2.17 -2.21", "Cu 1.29 2.17 -2.20", "Cu 0.03 -1.48 -4.17", "Cu -1.21 0.67 -4.17", "Cu 1.27 0.67 -4.17", "Cu 0.02 4.32 -2.16"]}, "run_times": ["the ground state of a slab in VASP, in PBEsol and then RPBE and then r²SCAN (72 atoms): 2,176 s on 16 vCPUs (AMD EPYC).", "a core hole of a slab in VASP, in PBEsol and then RPBE and then r²SCAN, 6 runs (72 atoms): 1,786 to 3,717 s each on 16 vCPUs (AMD EPYC, Intel Xeon)."]}